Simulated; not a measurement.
{"formula": "Tl2CeNdS4", "space_group": "P2/m", "property": "magnetic ground state among collinear orders", "method": {"name": "r²SCAN+rVV10", "program": "our DFT code", "known_error": "On compounds of Ce, Yb and the actinides in our tests, it told rightly whether a magnet has a net moment or is an antiferromagnet in 29 of 41, and gave moments to 30 of 43 that have no magnetic order. Its competing phases and elements may have used any of our builds. Put on one zero, their energies agreed within 0.13 meV per atom in nine of ten, but about one magnetic run in fifty ended in another state."}, "notes": ["The moments are spins alone, and a site's is that within a sphere whose radius is about 0.4 of its atom's shortest bond.", "Nd is calculated as trivalent, with its 4f electrons held in the core, so their moment and levels are left out. Its PAW file is pslibrary's, regenerated with an added f projector that was set by agreement with VASP.", "r²SCAN leaves the 4f electron of trivalent Ce at the Fermi level, which can make an insulator a metal. A partly filled 4f shell has several states in r²SCAN, and a calculation can end in one that is up to 0.1 eV per atom above the lowest.", "The ground state leaves out spin–orbit coupling, which may narrow or close its gap.", "The moment on Ce is the spin alone, without the orbital moment, which opposes the spin and is usually larger."], "caution": "Some of these results are doubtful; see the notes after them.", "values": {"magnetic_order_without_the_4f_moments_of_Nd": "antiferromagnetic", "kind_of_order_is_decided_in_this_method": false, "net_moment_without_the_4f_moments_of_Nd_μB_per_formula_unit": 0.0, "site_moments_without_the_4f_moments_of_Nd_μB": {"Ce": [0.99, -0.99]}, "list_of_orders": [{"order": "the ground state's order (spins opposed in all of the Ce–Ce pairs at 4.15 Å, all at 7.24 Å and all at 7.78 Å)", "energy_meV_per_magnetic_atom": -196}, {"order": "spins opposed in all of the Ce–Ce pairs at 4.15 Å, none at 7.24 Å and none at 7.78 Å", "energy_meV_per_magnetic_atom": -196}, {"order": "spins opposed in none of the Ce–Ce pairs at 4.15 Å, none at 7.24 Å and all at 7.78 Å", "energy_meV_per_magnetic_atom": -0.5}, {"order": "spins opposed in none of the Ce–Ce pairs at 4.15 Å, all at 7.24 Å and all at 7.78 Å", "energy_meV_per_magnetic_atom": 0.0}, {"order": "parallel spins", "energy_meV_per_magnetic_atom": 0}]}, "structure": {"cell": {"a": 7.224, "b": 4.17, "c": 7.785, "beta": 107.99}, "sites": [["Tl", "1a", 0, 0, 0], ["Tl", "1e", 0.5, 0.5, 0], ["Ce", "1f", 0, 0.5, 0.5], ["Nd", "1g", 0.5, 0, 0.5], ["S", "2m", 0.2368, 0, 0.7069], ["S", "2n", 0.2654, 0.5, 0.293]], "relaxed_in": "r²SCAN+rVV10", "starting_structure": "a calculated one from the Alexandria database"}, "ground_state": {"method": "r²SCAN+rVV10", "program": "our DFT code", "energy_above_hull_meV_per_atom": 0}, "notes_on_the_results": {"notes": ["By their coarse meshes of k-points, the list's energies can be several meV off.", "The magnetic order is undecided, since the states that were compared may fill their orbitals differently. The values are for the one that ends lowest. Spins are opposed in all of the Ce–Ce pairs at 4.17 Å. The spins form alternating (1 1 −1) layers, 3.4 Å apart.", "This is the lowest state found from nine collinear starts. The list's distances and energies, per Ce, are from rougher runs with fewer k-points, on the structure relaxed from parallel spins. With the two compared states relaxed and with the full k-points, this state lies 197 meV per Ce below parallel spins. The list leaves out further states, from 0.0 up.", "In our runs on such 4f spins, the parallel order and the best opposed one mostly lie within a few meV, so a difference this large probably comes from another filling of the 4f orbitals. So the order is in doubt.", "Its bands and formation energy have no values with spin–orbit coupling, since VASP, which has to add it for this crystal, doesn't find our DFT code's gap, or its lack of one.", "Beside the open 4f shell of trivalent Ce, the gap in r²SCAN+rVV10 usually opens at the 4f levels, and one of this size was typically a third of HSE06's in our tests."]}}